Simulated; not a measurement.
{"formula": "BaPd(SO4)2", "space_group": "C2/m", "property": "point defect", "of": {"defect": "O vacancy", "site": ["O", "8j", 0.0027, 0.2606, 0.314]}, "method": {"name": "DD-RSH-CAM supercell at one k-point, with the atoms held where r²SCAN left them after a search in PBEsol, and corrected for its size", "program": "VASP 6.6.1, with our DFT code for the band gap and the permittivities, and pydefect 0.10.1 for the correction", "known_error": "Seven anion vacancies' levels were 0.2 eV from measured ones on average."}, "notes": ["VASP then ran DD-RSH-CAM on three of the defect's structures and on the perfect cell, with the atoms held. Those are the states that were stable in r²SCAN or might become so, and the hybrid hasn't tested any other charge. The valence-band top is the perfect cell's highest level, moved by r²SCAN's step from its k-point to the true top, and the gap of 6.7 eV is DD-RSH-CAM's by our DFT code. DD-RSH-CAM's share of exact exchange falls from 100% at short range to 35% at long range, which is the inverse of the crystal's electronic permittivity, and is half way between at 0.4 Å. Where a band edge is made of d levels whose shell isn't full, DD-RSH-CAM's gap can be far too wide: by 1 to 3 eV in the monoxides from MnO to NiO (Liu et al., 2020, J. Phys.: Condens. Matter 32, 015502). In our tests it is 0.7 eV too wide in TiO₂, whose shell is empty, and in LiCoO₂, whose cobalt has no moment, it is 6.5 eV where HSE06 gives 4.2.", "The remaining notes are on the crystal's structure and ground state.", "In our tests on compounds of Rh, Ir, Pd, Pt or Au with oxygen or a halogen, the gap in r²SCAN was typically 30 to 50% narrower than HSE06's, which may itself be too wide."], "caution": "Some of these results are doubtful; see the notes after them.", "structure": {"cell": {"a": 10.408, "b": 5.069, "c": 8.14, "beta": 118.7}, "sites": [["Ba", "2a", 0, 0, 0], ["Pd", "2c", 0, 0, 0.5], ["S", "4i", 0.406, 0, 0.232], ["O", "4i", 0.285, 0, 0.2724], ["O", "4i", 0.3637, 0, 0.0317], ["O", "8j", 0.0027, 0.2606, 0.314]], "relaxed_in": "r²SCAN", "starting_structure": "a calculated one from the Alexandria database"}, "values": {"stable_charges": null, "transition_levels": null}, "ground_state": {"method": "r²SCAN", "program": "our DFT code", "energy_above_hull_meV_per_atom": 25, "magnetic_order": "none"}, "notes_on_the_results": {"notes": ["Charges from +2 to −2 were calculated, in a supercell of 48 atoms whose images lie 9.6 Å apart. There, at one mean-value k-point, away from Γ, VASP relaxed ten defect structures with PBEsol, and then, with r²SCAN, the best at each charge that the defect held. A relaxation stops, often at its first step in the second functional, once it is predicted to gain under 4 meV more in the first or 8 meV in the second, and that gain is counted. One that runs out of steps may have up to 50 meV left. The size correction (after Kumagai and Oba) uses a static permittivity of 4.9 to 8.3 by axis. Of three sites it is on the one that is lowest at a charge of +2, by 0.03 and 0.07 eV in PBEsol. Its other charges were started only there, and on another site its levels may differ.", "Its levels in DD-RSH-CAM aren't settled, since not every run finished soundly.", "Counting from the valence-band top, the study from r²SCAN's energies, in HSE06's gap of 3.3 eV, has (0/−1) at 2.89 eV. That puts (0/−1) 0.44 eV below HSE06's conduction-band bottom.", "These further numbers aren't settled. By DD-RSH-CAM's own states, at 0 and −1, (0/−1) lies 2.21 eV below the conduction-band bottom."]}, "run_times": {"this_property": ["Our DFT code, r²SCAN DFPT permittivity and Born charges with their ground state (12 atoms, 100 k-points, further k-points of its own for the field's response): 21 s on 16 vCPUs (AMD EPYC).", "Our DFT code, RPA@r²SCAN dielectric matrix at one q-point with its ground state (12 atoms, 3 k-points, 786 empty bands, 150 eV screening cutoff): 16 s on 16 vCPUs (Intel Xeon).", "Our DFT code, DD-RSH-CAM single point (12 atoms, 60 k-points): 73 s on 16 vCPUs (Intel Xeon).", "Our DFT code, DD-RSH-CAM's screened stand-in single point with band energies (12 atoms, 60 k-points, bands at 2 k-points): 72 s on 16 vCPUs (Intel Xeon).", "Our DFT code, r²SCAN single point (12 atoms, 60 k-points): 12 s on 4 vCPUs (Intel Xeon).", "Our DFT code, HSE06 single point with band energies (12 atoms, 60 k-points, bands at 2 k-points): 52 s on 16 vCPUs (Intel Xeon).", "Our DFT code, r²SCAN single point with band energies (12 atoms, 100 k-points, bands at 4 k-points): 12 s on 4 vCPUs (Intel Xeon).", "Our DFT code, r²SCAN DFPT Γ-point phonons, permittivity and Born charges with their ground state (12 atoms, 100 k-points, further k-points of its own for the field's response): 56 s on 16 vCPUs (Intel Xeon).", "pydefect, finite-size charge corrections, 12 runs: 2 to 3 s each on 4 vCPUs, summing to 26 s.", "Its runs, timed or not, include those on the perfect crystal, and the semilocal search for the defect's structures."]}}